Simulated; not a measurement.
{"property": "migration barrier of a dopant or an impurity", "host": "ZnSe", "host_structure": "zinc-blende", "guest": "Ar", "defect": "interstitial Ar", "charge": 0, "unpaired_electrons": 0, "choice_of_charge": "Only this charge was tried. It needn't be the stable one at a given Fermi level.", "definition": "The highest point of the lowest path that was found on which the guest can travel without end in at least one direction, counted from the defect's lowest form (a form is a relaxed local minimum), at a fixed charge and spin. As for diffusion in equilibrium, the path needn't pass through that form, though a guest that starts there has to get out of it first. The guest may take a host atom's site while that atom stays beside it (within 3.3 Å for the lowest form, unless the path has a lower one, and about 4.7 Å on the way, or 0.3 Å more in the larger cell). It leaves out the energy to form the defect, and any trapping at others.", "method": "Plane-wave PAW DFT in our DFT code, on the host's r²SCAN lattice, with the supercell fixed and all atoms free. Forms were relaxed from many starts and joined by climbing-image elastic bands, in r²SCAN at 420 eV, in 64 sites with 2×2×2 k-points. The search then went on from its low forms and hops in 128 sites with one mean-value k-point. In all it took 37 relaxations and 11 bands in r²SCAN. r²SCAN's barrier is from single points on the deciding structures, at 520 eV with 2×2×2 k-points. HSE06's adds to each of those the change from r²SCAN to HSE06 in the 64-site cell, where both relaxed the forms and the bands. HSE06 had no search of its own. The barrier has no spin polarisation. Single points at 420 eV, with the searches' k-points, then tested the lowest form and the highest saddle against r²SCAN's triplet and, if that lay under 2.5 eV above, against a start with opposite spins. Warnings about magnetism can come from those. There is no zero-point, thermal, spin–orbit or added dispersion term.", "known_errors": "Against measured barriers of interstitials, r²SCAN missed 13 in covalent semiconductors, mostly silicon, by 0.11 eV on average (at worst 0.75 too low); 5 of H, Li and He in TiO₂, SnO₂ and In₂O₃ by 0.42 eV on average (at worst 1.15 too low); and 10 loosely measured ones, most in nitrides, by 0.43 eV on average (at worst 1.15 too low). HSE06 did about as well. None was of a halogen or in HfO₂, ZrO₂ or Al₂O₃, and a measured barrier can include trapping or be along a harder direction. The search can miss a lower form or path. A second one, with other random starts and twice the effort, moved 3 of 97 barriers by over 0.1 eV. VASP, on the same structures, came within 0.02 eV of 18 r²SCAN barriers of closed-shell defects in hosts with a gap, on average, and 0.11 at worst.", "migration_barrier_eV": {"r2SCAN": 0.57, "HSE06": 0.54}, "r2SCAN_barrier_is_for_travel": "in all three dimensions", "directions": {"about": "These are r²SCAN's as relaxed, and those by extent count from form A. Directions and planes are in the conventional cell, and stand for their equivalents, which together may span more dimensions than one path does. All but the lowest had a lighter search, and so are upper bounds.", "r2SCAN_barriers_by_extent_of_travel_eV": {"in all three dimensions": 0.56}}, "path": {"about": "Structures and energies here are r²SCAN's as relaxed, before the final single points, and energies count from form A. A letter stands for all of a form's copies by symmetry, and a hop may be taken either way. Up to five of the lowest forms are listed, with those on the path. Other atoms than those named may lie well off their sites.", "forms": {"A": {"r2SCAN_energy_eV": 0.0, "is": "Ar between the sites. Nearest to the guest are 4 Zn at 2.63 Å and 6 Se at 2.97 Å."}, "B": {"r2SCAN_energy_eV": 0.89, "is": "Ar between the sites. Nearest to the guest are 4 Se at 2.74 to 2.75 Å and 6 Zn at 2.90 to 2.91 Å."}}, "hops": [{"hop": 1, "between": ["A", "A"], "largest_moves": "Ar by 4.0 Å", "r2SCAN_energies_along_it_eV": [0.0, 0.16, 0.29, 0.41, 0.53, 0.56, 0.53, 0.41, 0.29, 0.16, 0.0], "is_the_highest": true}], "a_sequence_of_hops_that_repeats": [1], "at_the_highest_saddle": "Nearest to the guest are 1 Zn at 2.42 Å, 1 Se at 2.82 Å and 1 Se at 3.02 Å."}, "r2SCAN_as_relaxed_by_sites_in_the_supercell_eV": {"64": 0.57, "128": 0.56, "64, for the larger cell's form and saddle": 0.57}, "structures": {"about": "The cells are the host's r²SCAN ones. The atoms are those within 4.5 Å of the guest, in Å from it, as r²SCAN relaxed them. The saddle needn't lie beside the lowest form.", "space_group": "F-43m (216)", "conventional_cell_ang": [[5.666, 0.0, 0.0], [0.0, 5.666, 0.0], [0.0, 0.0, 5.666]], "supercell_ang": [[0.0, 11.332, 11.332], [11.332, 0.0, 11.332], [11.332, 11.332, 0.0]], "lowest_form": ["Ar 0.00 0.00 0.00", "Zn -1.52 -1.51 1.52", "Zn -1.52 1.52 -1.52", "Zn 1.52 -1.52 -1.52", "Zn 1.52 1.52 1.52", "Se 0.00 -2.97 0.00", "Se -2.97 0.00 0.00", "Se 0.00 0.00 2.97", "Se 0.00 0.00 -2.97", "Se 2.97 0.00 0.00", "Se 0.00 2.97 0.00"], "highest_saddle": ["Ar 0.00 0.00 0.00", "Zn 1.81 1.13 -1.13", "Se -0.99 -1.87 1.87", "Se -0.15 2.13 -2.13", "Zn -1.77 -2.59 -0.29", "Zn -1.77 0.29 2.60", "Se 2.70 -0.97 -1.90", "Se 2.70 1.90 0.97", "Se -2.95 -1.00 -1.79", "Se -2.95 1.79 1.01", "Zn -1.58 0.44 -3.26", "Zn -1.58 3.27 -0.43", "Zn 1.18 -2.54 2.54", "Zn 1.18 -2.40 -3.24", "Zn 1.18 3.24 2.40", "Se -0.21 -3.80 -1.78", "Se -0.21 1.78 3.81", "Zn -4.41 0.40 -0.40"]}, "warnings_in_any_run_including_those_set_aside": {"cutoff_below_recommended": "The cutoff of 420 eV is below the recommended 510 eV.", "lost_moment": "An atom or the cell lost its initial magnetic moment."}, "run_times": ["a first look at one charge, with several r²SCAN relaxations side by side, in our DFT code (65 atoms): 887 s on 16 vCPUs (AMD EPYC).", "a stretch of the search, which is many r²SCAN relaxations and elastic bands, in our DFT code, 2 runs (65 to 129 atoms): 1,093 to 4,942 s each on 16 vCPUs (AMD EPYC).", "r²SCAN single point, in our DFT code, 2 runs (65 atoms): 76 to 77 s each on 16 vCPUs (AMD EPYC).", "r²SCAN single point, at the higher cutoff and on the finer mesh, in our DFT code, 2 runs (129 atoms): 194 to 205 s each on 16 vCPUs (AMD EPYC).", "relaxations in r²SCAN and then in HSE06, in our DFT code (65 atoms): 368 s on 16 vCPUs (AMD EPYC).", "elastic bands in r²SCAN and then in HSE06, with their ends' relaxations, in our DFT code (65 atoms): 1,833 s on 16 vCPUs (AMD EPYC).", "elastic bands in r²SCAN and then in HSE06, with their ends' relaxations, in our DFT code (65 atoms): 1,112 s on 32 vCPUs (AMD EPYC).", "HSE06 single point, in our DFT code (65 atoms): 356 s on 16 vCPUs (AMD EPYC).", "r²SCAN single points that test a closed shell against spin-polarised states, in our DFT code (129 atoms): 312 s on 16 vCPUs (AMD EPYC).", "r²SCAN and HSE06 single points that test a closed shell against spin-polarised states, in our DFT code, 2 runs (65 atoms): 1,166 to 1,167 s each on 16 vCPUs (AMD EPYC)."]}